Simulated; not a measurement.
{"material": "Fm-3m Rh₂P(110) on P-62m TaN(10-11)", "family": "joints between two conductors", "design": {"substrate": "TaN", "film": "Rh2P", "fit": 1}, "method": "One abrupt interface between two stoichiometric slabs in vacuum, at 0 K, with the film strained to the substrate. Indices are on the axes of each space group's standard setting. Each crystal was relaxed beforehand in r²SCAN+rVV10 in VASP. The learned potential PET-MAD ranked its faces and endings, and with D3 chose the arrangement, and but for magnetic metals and some other magnets set the film's thinning and inner displacements and each slab's far face, which DFT holds as they are. r²SCAN+rVV10 in our DFT code (PAW, 480 eV, dipole correction) relaxed up to 6 Å on each side of the interface, and the same atoms of each slab alone, for up to three pairs of endings. The values are those of the pair with the highest work of separation less the cost of its two cuts, which is the potential's less what the bare slabs gain in DFT.", "check_against_measurements": {"summary": "The works were compared with published values for 30 pairs. The 6 pairs of solid elements, whose values rest on estimated surface energies, were 0.27 J/m² off (root mean square), but the 24 of a metal on a carbide, nitride or boride, mostly measured as liquid drops and then raised by 28% (the median by which the solid metals' calculated surface energies exceed their liquids' measured surface tensions), were 1.3 J/m² too high on average, and their differences hardly beat predicting none (1.15 against 1.26 J/m²). The work functions of 41 faces, nearly all of elements, were 0.31 eV off, and 0.11 eV too low on average. Works between other compounds, and the distance, are unchecked. About a fifth of the library was added after this comparison: most of its magnets, ordered alloys and semimetals, every crystal of over 24 atoms, and those with Pr, Nd or a noble gas.", "properties": {"work of separation": {"bar": "missed, with an error in a change of 1.18 J/m², against a bar of 0.45 and 1.44 for predicting no change", "least_change_taken_as_resolved": "1.45 J/m²"}, "contact potential": {"bar": "missed, with an error in a change of 0.41 eV, against a bar of 0.30 and 0.82 for predicting no change", "least_change_taken_as_resolved": "0.45 eV"}}}, "warnings": ["Nothing tests how far the two crystals would react in time, or whether this interface could be grown. Other faces, endings or oxygen contents can give very different values."], "substrate": {"formula": "TaN", "space_group": "P-62m", "lattice_lengths_A": [5.193, 5.193, 2.905], "face": "(10-11)", "cells_in_the_ending": 1, "outer_planes_before_relaxing": "N, Ta at 0.6 Å, TaN at 1.0 Å, Ta at 1.4 Å", "on_the_relaxed_bare_face": "each element's outermost atom lies at a depth of 0.0 Å for N and 0.6 Å for Ta", "bare_work_function_eV": 4.09}, "film": {"formula": "Rh2P", "space_group": "Fm-3m", "lattice_lengths_A": [5.498, 5.498, 5.498], "face": "(110)", "cells_in_the_ending": 1, "outer_planes_before_relaxing": "Rh₂P, Rh₂P at 1.9 Å", "on_the_relaxed_bare_face": "each element's outermost atom lies at a depth of 0.0 Å for P and 0.0 Å for Rh", "note": "The lattice lengths are the unstrained crystal's, and the bare levels the strained film's.", "bare_work_function_eV": 4.92}, "fit": "4 cells of Rh₂P(110) on 3 of TaN(10-11), with [1-11] along [1-10-1], in 83.4 Å² and 162 atoms; the film is strained by +0.2% and −2.6% in the plane and +0.7% along its normal", "values": {"work_of_separation_J_per_m2": 2.88, "shortest_distance_across_A": 1.99, "contact_potential_eV": 0.83}, "standard_errors": {}, "definitions": {"work_of_separation_J_per_m2": "The energy to part the interface into two relaxed slabs, with the film still strained.", "shortest_distance_across_A": "The shortest distance between an atom of the substrate and one of the film.", "contact_potential_eV": "The film's work function less the substrate's, on the bare faces that join."}, "search": ["the learned potential PET-MAD, with D3's dispersion, relaxed 32 placings, and has a work of separation of 2.98 J/m² for this one", "TaN ends, before relaxing and in one cell of its face, in N, Ta at 0.6 Å, TaN at 1.0 Å, Ta at 1.4 Å", "Rh₂P ends, before relaxing and in one cell of its face, in Rh₂P, Rh₂P at 1.9 Å"], "other_endings": [], "bonding": "shortest distance across 1.99 Å (Rh–N, the film's atom first); contacts within 1.17 times their covalent radii and 0.7 Å of both atoms' shortest: Rh–N 3.6 per nm² at 1.99–2.14 Å, Rh–Ta 13.2 per nm² at 2.50–3.35 Å, P–Ta 4.8 per nm² at 2.67–3.08 Å", "structure": {"cell_A": [[7.789, 5.354, 0.0], [-7.789, 5.354, 0.0], [0.0, 0.0, 36.0]], "symbols": "N Ta Ta N Ta N N Ta Ta N Ta N N Ta Ta N Ta N N Ta Ta N Ta N N Ta Ta N Ta N N Ta Ta N Ta N N Ta Ta N Ta N N Ta Ta N Ta N N Ta Ta N Ta N N Ta Ta N Ta N N Ta Ta N Ta N N Ta Ta N Ta N N Ta Ta N Ta N N Ta Ta N Ta N N Ta Ta N Ta N Rh Rh P Rh Rh P Rh Rh P Rh Rh P Rh Rh P Rh Rh P Rh Rh P Rh Rh P Rh Rh P Rh Rh P Rh Rh P Rh Rh P Rh Rh P Rh Rh P Rh Rh P Rh Rh P Rh Rh P Rh Rh P Rh Rh P Rh Rh P Rh Rh P Rh Rh P Rh Rh P Rh Rh P", "substrate_atoms": 90, "positions_from_the_learned_potential_A": [[-4.22, 4.71, 6.53], [2.64, 8.43, 7.13], [-0.0, 6.19, 7.41], [-2.0, 6.37, 7.32], [0.02, 9.72, 7.78], [0.99, 7.75, 8.33], [-4.18, 3.25, 8.9], [2.59, 6.77, 9.43], [-5.2, 4.75, 9.82], [0.56, 10.08, 9.83], [0.0, 8.03, 10.23], [1.01, 6.21, 10.79], [-1.58, 7.04, 11.33], [-0.0, 10.55, 11.88], [2.6, 8.51, 12.28], [0.56, 8.51, 12.28], [-0.0, 6.46, 12.68], [-4.18, 4.63, 13.21], [-1.61, 5.48, 13.78], [-0.01, 8.99, 14.32], [2.6, 6.95, 14.7], [0.58, 6.94, 14.71], [-5.2, 4.88, 15.09], [-4.21, 3.07, 15.67], [0.98, 9.28, 16.21], [0.02, 7.36, 16.77], [-2.65, 5.47, 17.35], [-4.63, 5.34, 17.04], [2.54, 8.71, 17.56], [-1.49, 7.01, 18.06], [6.16, 4.71, 6.53], [-2.56, 8.43, 7.13], [-5.2, 6.19, 7.41], [0.6, 1.02, 7.32], [2.62, 4.36, 7.78], [-4.2, 7.75, 8.33], [-1.59, 8.6, 8.9], [-2.6, 6.77, 9.43], [5.18, 4.75, 9.82], [3.16, 4.73, 9.83], [2.6, 2.68, 10.23], [-4.18, 6.21, 10.79], [1.01, 1.68, 11.33], [2.6, 5.2, 11.88], [-2.6, 8.51, 12.28], [3.15, 3.15, 12.28], [-5.19, 6.47, 12.69], [6.2, 4.63, 13.22], [-6.79, 5.47, 13.76], [2.59, 3.62, 14.34], [-2.59, 6.95, 14.74], [-4.61, 6.94, 14.74], [5.18, 4.87, 15.11], [-1.57, 8.42, 15.68], [3.56, 3.9, 16.28], [2.6, 1.97, 16.82], [7.71, 5.4, 17.19], [5.73, 5.35, 17.05], [-2.61, 8.66, 17.63], [0.94, 1.57, 17.97], [0.97, 4.71, 6.53], [0.04, 3.07, 7.13], [5.19, 6.19, 7.41], [3.2, 6.37, 7.32], [-2.57, 4.36, 7.78], [-1.61, 2.4, 8.33], [1.01, 3.25, 8.9], [-0.0, 1.42, 9.43], [-0.01, 4.75, 9.82], [-2.04, 4.73, 9.83], [-2.59, 2.68, 10.23], [6.21, 6.21, 10.79], [3.61, 7.04, 11.33], [-2.6, 5.2, 11.88], [0.0, 3.15, 12.28], [-2.04, 3.15, 12.28], [5.19, 6.47, 12.69], [1.01, 4.63, 13.22], [3.59, 5.46, 13.78], [-2.61, 3.64, 14.34], [-0.0, 1.6, 14.7], [-2.03, 1.6, 14.72], [-0.02, 4.88, 15.11], [1.01, 3.05, 15.66], [-1.66, 3.94, 16.31], [-2.6, 1.99, 16.74], [2.54, 5.37, 17.33], [0.59, 5.33, 17.02], [-0.05, 3.28, 17.54], [3.56, 6.99, 17.87], [1.76, 3.87, 29.47], [-2.14, 6.52, 29.47], [-4.08, 7.88, 29.46], [-4.08, 6.53, 27.55], [3.7, 3.86, 27.55], [-2.14, 5.2, 27.58], [-2.14, 9.21, 25.62], [-6.03, 6.53, 25.62], [-4.09, 7.87, 25.62], [-4.09, 6.54, 23.66], [3.72, 3.85, 23.65], [-2.15, 5.21, 23.7], [-2.09, 9.2, 21.69], [-2.14, 6.55, 21.73], [-4.08, 7.88, 21.66], [-4.13, 6.61, 19.68], [3.78, 3.94, 19.68], [-2.24, 5.22, 19.9], [-2.14, 9.22, 29.47], [1.76, 6.52, 29.47], [-0.19, 7.88, 29.46], [-0.19, 6.53, 27.55], [-0.19, 9.22, 27.55], [1.76, 5.2, 27.58], [1.76, 9.21, 25.62], [-2.14, 6.53, 25.62], [-0.19, 7.87, 25.62], [-0.19, 6.53, 23.67], [-0.2, 9.21, 23.67], [1.77, 5.19, 23.67], [1.72, 9.2, 21.74], [1.75, 6.53, 21.7], [-0.18, 7.86, 21.7], [-0.2, 6.71, 19.68], [-0.11, 9.34, 19.45], [1.74, 5.21, 19.82], [-2.14, 3.87, 29.47], [-6.03, 6.52, 29.47], [-0.19, 2.52, 29.46], [-0.19, 1.18, 27.55], [-0.19, 3.86, 27.55], [-6.03, 5.2, 27.58], [1.76, 3.86, 25.62], [5.65, 6.53, 25.62], [-0.19, 2.52, 25.62], [-0.18, 1.18, 23.69], [-0.18, 3.86, 23.69], [-6.04, 5.2, 23.68], [1.78, 3.85, 21.72], [1.74, 1.2, 21.74], [-0.19, 2.54, 21.76], [-0.21, 1.34, 19.71], [-0.27, 4.05, 19.9], [-6.01, 5.2, 19.9], [1.76, 9.22, 29.47], [5.65, 6.52, 29.47], [3.71, 7.88, 29.46], [3.7, 6.53, 27.55], [-4.09, 3.86, 27.55], [5.65, 5.2, 27.58], [-2.14, 3.86, 25.62], [1.76, 6.53, 25.62], [3.7, 7.87, 25.62], [3.7, 6.53, 23.68], [-4.11, 3.86, 23.69], [5.66, 5.19, 23.68], [-2.17, 3.85, 21.81], [5.68, 6.54, 21.77], [3.7, 7.87, 21.76], [3.8, 6.6, 19.8], [-4.11, 3.92, 19.85], [5.73, 5.23, 19.88]], "relaxed_positions_A": [[-4.22, 4.71, 6.53], [2.64, 8.43, 7.13], [-0.0, 6.19, 7.41], [-2.0, 6.37, 7.32], [0.02, 9.72, 7.78], [0.99, 7.75, 8.33], [-4.18, 3.25, 8.9], [2.59, 6.77, 9.43], [-5.2, 4.75, 9.82], [0.56, 10.08, 9.83], [0.0, 8.03, 10.23], [1.01, 6.21, 10.79], [-1.58, 7.04, 11.33], [0.0, 10.55, 11.88], [2.6, 8.51, 12.28], [0.56, 8.51, 12.28], [-0.0, 6.46, 12.69], [-4.17, 4.63, 13.22], [-1.59, 5.46, 13.77], [-0.0, 8.98, 14.32], [2.61, 6.94, 14.71], [0.57, 6.92, 14.7], [-5.2, 4.88, 15.11], [-4.18, 3.07, 15.68], [0.98, 9.26, 16.19], [0.02, 7.35, 16.77], [-2.63, 5.45, 17.27], [-4.64, 5.33, 17.05], [2.55, 8.69, 17.58], [-1.5, 7.01, 18.03], [6.16, 4.71, 6.53], [-2.56, 8.43, 7.13], [-5.2, 6.19, 7.41], [0.6, 1.02, 7.32], [2.62, 4.36, 7.78], [-4.2, 7.75, 8.33], [-1.59, 8.6, 8.9], [-2.6, 6.77, 9.43], [5.18, 4.75, 9.82], [3.16, 4.73, 9.83], [2.6, 2.68, 10.23], [-4.18, 6.21, 10.79], [1.01, 1.68, 11.33], [2.6, 5.2, 11.88], [-2.6, 8.51, 12.28], [3.15, 3.15, 12.28], [-5.19, 6.46, 12.69], [6.21, 4.63, 13.22], [-6.78, 5.46, 13.75], [2.6, 3.61, 14.34], [-2.59, 6.94, 14.74], [-4.62, 6.92, 14.73], [5.19, 4.86, 15.12], [-1.56, 8.42, 15.68], [3.59, 3.87, 16.24], [2.6, 1.96, 16.83], [7.72, 5.42, 17.14], [5.73, 5.34, 17.04], [-2.61, 8.65, 17.63], [0.94, 1.6, 17.97], [0.97, 4.71, 6.53], [0.04, 3.07, 7.13], [5.19, 6.19, 7.41], [3.2, 6.37, 7.32], [-2.57, 4.36, 7.78], [-1.61, 2.4, 8.33], [1.01, 3.25, 8.9], [-0.0, 1.42, 9.43], [-0.01, 4.75, 9.82], [-2.04, 4.73, 9.83], [-2.59, 2.68, 10.23], [6.21, 6.21, 10.79], [3.61, 7.04, 11.33], [-2.6, 5.2, 11.88], [0.0, 3.15, 12.28], [-2.04, 3.15, 12.28], [5.19, 6.46, 12.69], [1.02, 4.63, 13.23], [3.61, 5.45, 13.76], [-2.6, 3.63, 14.34], [0.0, 1.6, 14.7], [-2.04, 1.58, 14.7], [0.01, 4.87, 15.12], [1.03, 3.06, 15.66], [-1.62, 3.9, 16.29], [-2.6, 1.98, 16.74], [2.58, 5.38, 17.22], [0.59, 5.34, 17.02], [-0.01, 3.3, 17.57], [3.58, 6.98, 17.86], [1.72, 3.89, 29.49], [-2.18, 6.54, 29.49], [-4.12, 7.89, 29.48], [-4.12, 6.55, 27.57], [3.66, 3.88, 27.57], [-2.18, 5.21, 27.6], [-2.18, 9.23, 25.64], [-6.07, 6.55, 25.64], [-4.13, 7.89, 25.64], [-4.13, 6.56, 23.65], [3.69, 3.86, 23.64], [-2.18, 5.22, 23.71], [-2.12, 9.19, 21.67], [-2.15, 6.54, 21.7], [-4.11, 7.86, 21.65], [-4.15, 6.61, 19.64], [3.74, 3.96, 19.64], [-2.3, 5.21, 19.91], [-2.18, 9.24, 29.49], [1.72, 6.54, 29.49], [-0.23, 7.89, 29.48], [-0.23, 6.55, 27.57], [-0.23, 9.23, 27.57], [1.72, 5.21, 27.6], [1.72, 9.23, 25.64], [-2.18, 6.55, 25.64], [-0.23, 7.89, 25.64], [-0.24, 6.55, 23.7], [-0.24, 9.23, 23.68], [1.73, 5.2, 23.7], [1.67, 9.21, 21.73], [1.7, 6.55, 21.76], [-0.22, 7.88, 21.73], [-0.15, 6.78, 19.67], [-0.1, 9.38, 19.42], [1.7, 5.27, 19.89], [-2.18, 3.89, 29.49], [-6.07, 6.54, 29.49], [-0.23, 2.54, 29.48], [-0.23, 1.19, 27.57], [-0.23, 3.88, 27.57], [-6.07, 5.21, 27.6], [1.72, 3.88, 25.64], [5.61, 6.55, 25.64], [-0.23, 2.54, 25.64], [-0.23, 1.2, 23.69], [-0.21, 3.88, 23.68], [-6.08, 5.22, 23.7], [1.75, 3.85, 21.7], [1.68, 1.21, 21.7], [-0.25, 2.54, 21.75], [-0.37, 1.42, 19.63], [-0.31, 4.12, 19.91], [-6.01, 5.21, 19.9], [1.72, 9.24, 29.49], [5.61, 6.54, 29.49], [3.67, 7.89, 29.48], [3.66, 6.55, 27.57], [-4.13, 3.88, 27.57], [5.61, 5.21, 27.6], [-2.18, 3.88, 25.64], [1.72, 6.55, 25.64], [3.66, 7.89, 25.64], [3.67, 6.54, 23.7], [-4.16, 3.88, 23.7], [5.62, 5.2, 23.7], [-2.21, 3.84, 21.81], [5.62, 6.54, 21.76], [3.65, 7.87, 21.79], [3.67, 6.61, 19.81], [-4.16, 3.92, 19.85], [5.67, 5.24, 19.88]], "largest_force_eV_per_A": 0.056}, "run_times": ["structure search with the learned potential PET-MAD and D3 (162 atoms): 335 s on 16 vCPUs (AMD EPYC).", "r²SCAN+rVV10 relaxation of a slab in our DFT code, 3 runs (72 to 162 atoms): 67 to 278 s each on 16 vCPUs (AMD EPYC).", "r²SCAN+rVV10 single point of a slab in our DFT code, 3 runs (72 to 162 atoms): 66 to 282 s each on 16 vCPUs (AMD EPYC)."]}